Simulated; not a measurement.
{"formula": "Co2InSnO6", "space_group": "R3", "property": "effective masses", "method": {"name": "r²SCAN+U without spin–orbit coupling or phonons, as the bare bands' conductivity masses, averaged over each edge's carriers at 300 K", "program": "The DFT code and BoltzTraP2 26.3.1"}, "notes": ["A carrier's mass is the harmonic mean over directions.", "The distance to the next band is the least at one k-point, among the states within 0.1 eV of the edge.", "A density-of-states mass is that of one band with both spins which would hold as many carriers.", "The moments are held in their order, which a real crystal may have lost at 300 K. Another order, even of nearly the same energy, can halve or double a heavy mass.", "These masses can depend strongly on the U, and with the same U two codes differed by a quarter in one of our tests. Real carriers in such a crystal may hop as small polarons, which are left out.", "Coordinates of k are in the reciprocal axes of the conventional cell.", "The remaining notes are on the crystal's structure and ground state.", "In our tests on oxides, the gap in r²SCAN with a U missed measured ones by 0.5 eV on average, and was about as often too wide as too narrow.", "r²SCAN+U can choose the wrong magnetic order, or give one to a crystal that really has none."], "caution": "Some of these results are doubtful; see the notes after them.", "structure": {"cell": {"a": 5.193, "c": 14.027}, "sites": [["Co", "3a", 0, 0, 0], ["Co", "3a", 0, 0, 0.4822], ["In", "3a", 0, 0, 0.2063], ["Sn", "3a", 0, 0, 0.6926], ["O", "9b", 0.0038, 0.2955, 0.0868], ["O", "9b", 0.0077, 0.6273, 0.2619]], "relaxed_in": "r²SCAN+U (U = 2.3 eV on Co)", "starting_structure": "a calculated one from the Alexandria database"}, "values": {"electron_mass_mₑ": 0.35, "electron_density_of_states_mass_mₑ": 0.22, "effective_density_of_conduction_states_at_300_K_per_cm3": 2.6e+18, "conduction_bottom_at": "Γ", "distance_to_the_next_conduction_band_of_its_spin_eV": 0.58, "distance_to_the_conduction_bottom_of_the_other_spin_eV": 0.08, "hole_mass_mₑ": 3.8, "hole_masses_by_direction_mₑ": {"in the ab plane": 3.7, "along c": 3.9}, "hole_density_of_states_mass_mₑ": 6.5, "effective_density_of_valence_states_at_300_K_per_cm3": 4.2e+20, "valence_top_at": "zone-boundary point k = (0.5, 0, 0.5)", "distance_to_the_next_valence_band_of_its_spin_eV": 0.13, "distance_to_the_valence_top_of_the_other_spin_eV": 0.05}, "ground_state": {"method": "r²SCAN+U", "program": "dft", "energy_above_hull_meV_per_atom": 62, "magnetic_order": "ferromagnetic"}, "notes_on_the_results": {"notes": ["HSE06 puts the valence top near k = (0.39, 0.03, 1.33), so the holes' masses may differ from these."], "on_the_method": {"known_error": "We have no test on magnets or on bands as narrow as its holes', whose masses depend strongly on the functional and the U, and whose real carriers often hop as small polarons."}}, "run_times": {"this_property": ["r²SCAN+U single point with band energies, 5 runs (10 atoms, 8×8×8 k-mesh, spin-polarised): from 16 s (bands at 78 k-points) to 34 s (bands at 320 k-points) on 16 vCPUs (AMD EPYC), summing to 2.3 min.", "BoltzTraP2, band interpolation and Boltzmann transport (10 atoms, 6 bands, 601 irreducible k-points): 15 s on 4 vCPUs (AMD EPYC).", "Together these used 38 vCPU-minutes."]}}